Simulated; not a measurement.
{"formula": "VPd6Cu", "space_group": "P4/mmm", "property": "altermagnetism and spin splitting", "method": {"name": "r²SCAN", "program": "dft", "known_error": "Its classing of a given order agreed with a second analysis for all 137 antiferromagnets in our tests, so it is as sure as the calculated order and structure."}, "notes": ["In the calculated order, spins are opposed in all of the V–V pairs at 3.85 Å and in none at 5.44 Å. The real crystal's pattern can be another.", "The remaining notes are on the crystal's structure and ground state.", "r²SCAN can give a metal moments that are too large, or that the real one lacks, and can choose the wrong order."], "values": {"is_altermagnet": false, "largest_spin_moment_within_a_sphere_μB": 1.47}, "structure": {"cell": {"a": 3.846, "c": 7.735}, "sites": [["V", "1a", 0, 0, 0], ["Pd", "1c", 0.5, 0.5, 0], ["Pd", "1d", 0.5, 0.5, 0.5], ["Pd", "4i", 0, 0.5, 0.2473], ["Cu", "1b", 0, 0, 0.5]], "relaxed_in": "r²SCAN", "starting_structure": "a calculated one from the Alexandria database"}, "ground_state": {"method": "r²SCAN", "program": "dft", "energy_above_hull_meV_per_atom": 8, "magnetic_order": "antiferromagnetic"}, "notes_on_the_results": {"notes": ["It isn't an altermagnet, since a translation takes one spin's atoms to the other's, which makes the two spins' bands the same at every k-point. None of the orders that were searched is one."]}}